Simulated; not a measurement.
{"formula": "Cs6Rb2Au2O", "space_group": "C2/m", "property": "Mössbauer parameters", "of": {"nucleus": "197Au"}, "method": {"name": "r²SCAN", "program": "dft", "known_error": "Those of linear gold(I) were 11 to 38% too small, and those of square-planar gold(III) up to 1.9 mm/s off, most of all where the measured one is near zero."}, "notes": ["Spin–orbit coupling is left out, which can move the gradients at and beside Au. In our tests it moved some heavy elements' by next to nothing, and Bi's in Bi₂Se₃ by over half.", "The line was fitted to shifts from −1.47 to +2.45 mm/s, so one outside that range may be further off."], "structure": {"cell": {"a": 8.649, "b": 15.262, "c": 10.826, "beta": 91.1}, "sites": [["Cs", "4i", 0.2798, 0, 0.6488], ["Cs", "8j", 0.1313, 0.1362, 0.3461], ["Rb", "4g", 0, 0.3346, 0], ["Au", "4h", 0, 0.3312, 0.5], ["O", "2c", 0, 0, 0.5]], "relaxed_in": "r²SCAN", "starting_structure": "a calculated one from the Alexandria database"}, "values": {"sites": {"Au": {"isomer_shift_mm_per_s": null, "quadrupole_splitting_mm_per_s": -0.59, "Vzz_1e21_V_per_m2": -5.54, "asymmetry": 0.09, "Vzz_axis": "along c"}}}, "ground_state": {"method": "r²SCAN", "program": "dft", "energy_above_hull_meV_per_atom": 42, "magnetic_order": "none"}, "notes_on_the_results": {"notes": ["The parameters are for atoms at rest. Velocities are for the γ ray of 77.3 keV. The splitting has the sign of eQVzz, for the ground level's tabulated quadrupole moment Q of +547 mb (Stone, IAEA, INDC(NDS)-0833, 2021).", "At Au the isomer shift comes out as +8.21 mm/s.", "By Löwdin's projections in the DFT code, Au's d orbitals hold 9.82 electrons, and dxy + dx²−y² − (dxz + dyz)/2 − dz² is −0.02, with z along the axis of Vzz. These counts move charge from anions to cations, so they compare only between sites with like neighbours, and to about 0.03 electron. A positive imbalance makes Vzz more positive, but uneven p orbitals, which aren't counted, often outweigh it.", "The isomer shift is against a source in Pt, from the density at the nucleus by a straight line that is fitted to the measured shifts of 12 sites. It misses those by nearly a fifth of their range, so the shift isn't given as a value."]}, "run_times": {"this_property": ["r²SCAN single point with electric field gradients (11 atoms, 300 k-points): 2.6 min on 4 vCPUs (Intel Xeon).", "r²SCAN single point with electric field gradients on a coarser k-mesh as a check (11 atoms, 144 k-points): 95 s on 4 vCPUs (Intel Xeon).", "r²SCAN single point, 2 runs (11 atoms, 144 k-points, spin-polarised): 2.2 to 3.0 min each on 16 vCPUs (Intel Xeon).", "Together these used 1.7 vCPU-hours."]}}